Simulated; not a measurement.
{"formula": "Cu2HgSiSeS3", "space_group": "Cm", "property": "electronic permittivity and Born charges", "method": {"name": "HSE06 perturbation theory, with the ions held, on the structure from r²SCAN", "program": "dft", "known_error": "In our tests of HSE06 on 19 crystals without moments, the electronic permittivity was typically 2% from the measured one, and at worst 35% too low."}, "notes": ["The structure's stability wasn't tested in HSE06.", "The values leave out spin–orbit coupling.", "The remaining notes are on the crystal's structure and ground state.", "r²SCAN puts Cu's and Ag's filled d levels too high, so such a compound's gap is typically 0.6 to 1.1 eV too narrow, and can close."], "caution": "Some of these results are doubtful; see the notes after them.", "values": {"electronic_permittivity": null, "refractive_index": null, "principal_refractive_indices": null, "birefringence": null, "reflectance_below_the_gap": null, "electronic_polarisability_Å3_per_formula_unit": null, "electronic_permittivity_tensor": null, "born_charges_e": null}, "structure": {"cell": {"a": 7.843, "b": 7.825, "c": 6.487, "beta": 126.53}, "sites": [["Cu", "4b", 0, 0.2352, 0], ["Hg", "2a", 0.4923, 0, 0.488], ["Si", "2a", 0.9786, 0, 0.4771], ["Se", "2a", 0.3418, 0, 0.7573], ["S", "2a", 0.8973, 0, 0.7409], ["S", "4b", 0.3579, 0.2832, 0.2236]], "relaxed_in": "r²SCAN", "starting_structure": "a calculated one from the Open Quantum Materials Database"}, "ground_state": {"method": "r²SCAN", "program": "dft", "energy_above_hull_meV_per_atom": 30, "magnetic_order": "none"}, "notes_on_the_results": {"notes": ["The field's first k-mesh was too coarse, so HSE06's response is from a finer one.", "The numbers that follow are only as calculated, and are too unsure to count as results. The response to a field didn't converge with the k-points of our usual mesh, nor with those of a finer one.", "Electronic permittivity ε∞, with the ions held: 7.18 along b, and from 6.78 to 7.61 in the plane of a and c, with a mean of 7.19. Well below the gap and above the vibrations, the mean gives a refractive index of 2.681, and the birefringence is 0.156.", "Born charges in e, as means over directions: Cu +0.86, Hg +2.69 (principal values +2.03, +2.99 and +3.06), Si +2.90 (principal values +2.60, +3.02 and +3.08), Se −1.61 (principal values −2.46, −1.38 and −0.99), S1 −1.88 (principal values −2.98, −1.57 and −1.08), S2 −1.91 (principal values −2.93, −1.62 and −1.18).", "Where the gap without exact exchange is narrow or closed, as it is here, HSE06's electronic permittivity can be far off."]}, "run_times": {"this_property": ["HSE06 single point (8 atoms, 60 k-points): 30 s on 16 vCPUs (AMD EPYC).", "HSE06 DFPT permittivity and Born charges with their ground state (8 atoms, 60 k-points): 9.9 min on 16 vCPUs (AMD EPYC).", "HSE06 DFPT permittivity and Born charges with their ground state (8 atoms, 245 k-points): 40 min on 32 vCPUs (AMD EPYC).", "Together these used 24 vCPU-hours."]}}